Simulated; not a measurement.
{"reaction": "Zr(nPr)(OMe)3 → Zr(OMe)3 + nPr", "what": "Loss of nPr from trimethoxo(propyl)zirconium as a radical, in the gas", "ligands": {"nPr": "propyl", "OMe": "methoxo"}, "about": "Each species is calculated as one uncharged molecule in vacuum, in its lowest form found, whatever its form in a real solid, liquid or vapour. Molecules are chosen to fill series, and some have never been made.", "series": ["Loss of nPr from M(nPr)(OMe)3 as a radical, in the gas", "Loss of X from Zr(OMe)3X as a radical, in the gas", "Loss of nPr from Zr(nPr)Z3 as a radical, in the gas"], "method": {"program": "The DFT code, in Gaussian basis sets, with all electrons and scalar relativity (X2C).", "structures": "Shapes, conformers and spins were searched with the learned potential OrbMol-v2. The lowest few of each spin were then relaxed in PBE0-D3(BJ), which also gave the harmonic vibrations. That used x2c-TZVPPall on C and H, and the energies' basis on other atoms.", "energies": "Single points on those structures, each with a search for lower electronic states, in x2c-TZVPPall (quadruple zeta from K on) with added diffuse functions, and with no counterpoise correction. Open shells are unrestricted, and so is a singlet where that lowers it. Each species has the spin that is lowest in ωB97M-V, which is the main method. ωB97M(2) is a double hybrid. Its second-order term can fail badly for a partly filled d shell, above all in the first row.", "CCSD(T)": "On restricted Hartree–Fock orbitals, in x2c-TZVPPall, plus MP2's change on going to x2c-QZVPPall with added diffuse functions. Hf to Hg instead have cc-pwCVTZ-PP and cc-pwCVQZ-PP, with core potentials. The valence is correlated, with any shells just under it, and the rest is frozen. It isn't extrapolated to a complete basis.", "thermal_terms": "An ideal gas at 1 bar, of rigid rotors with PBE0-D3(BJ)'s unscaled harmonic vibrations. The entropy of modes under about 100 cm⁻¹ is damped by Grimme's formula. Only one conformer counts, so entropies and free energies of floppy molecules are rough. All the methods share these terms, and the spin–orbit shift.", "charges_and_bond_orders": "Intrinsic charges and spin populations come from the DFT code's own form of intrinsic atomic orbitals, and bond orders are Wiberg–Mayer indices in similar orbitals.", "spin_orbit_coupling": "Its shift is that of self-consistent two-component PBE0, in a triple-zeta basis with spin–orbit core potentials on heavy atoms. A light degenerate radical has its first-order lowering instead, and a free F, Cl or Br atom has its hydride's shift plus that lowering (an atom's from the DFT code's built-in PBE atom)."}, "check_against_measurements": "This reaction counts as unchecked, as the check had too few cases like it. On 30 measured transition metals' bond enthalpies (nearly all to F, Cl or methyl, and none of them to Zr or Hf), ωB97M-V is off by a mean of 18 kJ/mol (4.8%), and passes the marks that were set beforehand.", "check_of_the_search": "Of 139 random reactions that were searched again, with 2.5 times the effort and other random starts, 0 of 263 species and 2 of 32 saddles came out over 4 kJ/mol lower. The largest fall in a barrier was 41 kJ/mol (13%). The reaction enthalpies moved by a mean of 0.1 kJ/mol (0.04%). That leaves out 1 whose repeat hadn't ended.", "products_less_reactants": {"enthalpy_at_298_K_kJ_per_mol": {"ωB97M-V": 279.0, "PBE0-D3(BJ)": 266.9, "r²SCAN-D4": 253.7, "ωB97M(2)": 278.1, "CCSD(T)": 279.3}, "agreement": "The 5 values agree on its sign. They span 26 kJ/mol, or 9% of ωB97M-V's.", "its_parts_kJ_per_mol": {"ωB97M-V electronic energy": 288.1, "spin–orbit shift": 0.0, "PBE0-D3(BJ) zero-point energy": -10.5, "heating to 298 K": 1.4}, "PBE0-D3(BJ)_entropy_at_298_K_J_per_mol_K": 187, "ωB97M-V_Gibbs_energy_at_1_bar_kJ_per_mol": {"298 K": 223, "500 K": 182, "700 K": 142}, "D3(BJ)_dispersion's_part_of_PBE0's_value_kJ_per_mol": 12.9}, "the_broken_bond_in_PBE0-D3(BJ)": {"ligand": "nPr", "distances_Å": {"Zr–C": 2.242}, "bond_order": 0.82, "relaxed_force_constant_N_per_m": 173, "ligand's_intrinsic_charge_e": -0.4, "ligand's_Bader_charge_e": -0.55, "electronic_energy_to_part_the_unrelaxed_fragments_kJ_per_mol": 325, "their_relaxation_afterwards_kJ_per_mol": {"the rest": -12, "the ligand": -37}}, "ceilings_on_the_rate": {"method": "A rough ceiling, as no path was searched: the equilibrium constant, times the rate at which the two products would rejoin if every collision of hard spheres 5 Å across did so, and at most kT/h. A barrier to rejoining, a change of spin or the need to line up makes the real rate lower, perhaps by powers of ten. It's the forward rate alone, in the high-pressure limit, so a small molecule at a reactor's pressure can be far slower, and a surface far faster. The rates aren't checked against measurements, and an error of 10 kJ/mol changes one 8-fold at 300 °C. The methods share their entropies, whose error can be tenfold too, and isn't in the spread.", "200 °C": {"log10_of_the_rate_per_s": {"ωB97M-V": -10.9, "PBE0-D3(BJ)": -9.6, "r²SCAN-D4": -8.1, "ωB97M(2)": -10.8, "CCSD(T)": -11.0}, "spread_across_methods_in_powers_of_ten": 2.8, "in_ωB97M-V": {"set_by": "the products' parting", "ΔH_kJ_per_mol": 278, "log10_of_the_prefactor_of_exp(−ΔH/RT)_per_s": 19.7}}, "300 °C": {"log10_of_the_rate_per_s": {"ωB97M-V": -5.5, "PBE0-D3(BJ)": -4.4, "r²SCAN-D4": -3.2, "ωB97M(2)": -5.4, "CCSD(T)": -5.5}, "spread_across_methods_in_powers_of_ten": 2.3, "in_ωB97M-V": {"set_by": "the products' parting", "ΔH_kJ_per_mol": 277, "log10_of_the_prefactor_of_exp(−ΔH/RT)_per_s": 19.7}}, "400 °C": {"log10_of_the_rate_per_s": {"ωB97M-V": -1.7, "PBE0-D3(BJ)": -0.7, "r²SCAN-D4": 0.3, "ωB97M(2)": -1.6, "CCSD(T)": -1.7}, "spread_across_methods_in_powers_of_ten": 2.0, "in_ωB97M-V": {"set_by": "the products' parting", "ΔH_kJ_per_mol": 276, "log10_of_the_prefactor_of_exp(−ΔH/RT)_per_s": 19.7}}}, "species": [{"species": "Zr(nPr)(OMe)3", "name": "trimethoxo(propyl)zirconium", "formula": "C6H16O3Zr", "spin": "singlet", "starts_relaxed": {"by the learned potential": 40, "by DFT, until clearly higher": 2}, "in_PBE0-D3(BJ)": {"bonds_to_the_centre": [{"ligand": "nPr", "count": 1, "distances_Å": {"Zr–C": 2.242}, "bond_order": 0.82, "relaxed_force_constant_N_per_m": 173, "ligand's_intrinsic_charge_e": -0.4}, {"ligand": "OMe", "count": 3, "distances_Å": {"Zr–O": 1.922}, "bond_order": 0.99, "relaxed_force_constant_N_per_m": 376, "ligand's_intrinsic_charge_e": -0.38}], "angles_degrees": {"C–Zr–O": [104, 105], "O–Zr–O": [114]}, "centre's_charge_e": {"intrinsic": 1.55, "Bader": 2.51}, "dipole_moment_D": 1.96, "highest_filled_level_eV": -6.43, "orbital_gap_eV": 6.08, "zero_point_energy_kJ_per_mol": 566.8, "entropy_at_298_K_J_per_mol_K": 570, "strongest_harmonic_infrared_bands_[cm⁻¹,km/mol]": [[521, 101], [1209, 1340], [1252, 183], [3006, 368], [3074, 218]], "atoms_Å": "Zr 0.000 0.000 0.000; C 1.874 2.955 2.980; C 1.617 2.111 1.738; C 0.374 1.231 1.836; H 2.771 3.572 2.877; H 2.001 2.319 3.859; H 1.029 3.619 3.176; H 2.498 1.487 1.547; H 1.534 2.776 0.871; H -0.513 1.851 2.027; H 0.458 0.554 2.698; C -2.692 -1.844 0.511; O -1.574 -1.032 0.387; H -2.431 -2.897 0.362; H -3.131 -1.740 1.508; H -3.455 -1.573 -0.227; C 2.687 -1.868 -0.455; O 1.590 -1.061 -0.195; H 3.520 -1.605 0.206; H 3.025 -1.749 -1.490; H 2.444 -2.923 -0.293; C -0.437 2.113 -2.503; O -0.242 1.290 -1.403; H 0.101 1.733 -3.377; H -1.500 2.180 -2.758; H -0.074 3.124 -2.293"}}, {"species": "Zr(OMe)3", "name": "trimethoxozirconium", "formula": "C3H9O3Zr", "spin": "doublet", "⟨S²⟩_in_ωB97M-V": 0.751, "starts_relaxed": {"by the learned potential": 32, "by DFT, until clearly higher": 1}, "in_PBE0-D3(BJ)": {"bonds_to_the_centre": [{"ligand": "OMe", "count": 3, "distances_Å": {"Zr–O": 1.922}, "bond_order": 0.99, "relaxed_force_constant_N_per_m": 376, "ligand's_intrinsic_charge_e": -0.39}], "angles_degrees": {"O–Zr–O": [120]}, "centre's_charge_e": {"intrinsic": 1.18, "Bader": 2.04}, "centre's_intrinsic_spin_population": 1.05, "dipole_moment_D": 0.02, "highest_filled_level_eV": -4.37, "orbital_gap_eV": 3.2, "zero_point_energy_kJ_per_mol": 324.6, "entropy_at_298_K_J_per_mol_K": 470, "strongest_harmonic_infrared_bands_[cm⁻¹,km/mol]": [[526, 232], [1181, 38], [1207, 1422], [3007, 354], [3076, 207]], "atoms_Å": "Zr 0.000 0.000 0.000; C -3.122 -0.926 0.592; O -1.811 -0.550 0.332; H -3.511 -0.404 1.472; H -3.182 -2.003 0.779; H -3.768 -0.691 -0.260; C 1.461 -0.836 -2.849; O 0.862 -0.477 -1.650; H 1.580 0.039 -3.496; H 0.855 -1.576 -3.383; H 2.452 -1.267 -2.674; C 1.647 1.797 2.238; O 0.945 1.039 1.312; H 1.871 1.204 3.130; H 1.061 2.669 2.547; H 2.593 2.152 1.817"}}, {"species": "nPr", "name": "propyl radical", "formula": "C3H7", "smiles": "[CH2]CC", "spin": "doublet", "⟨S²⟩_in_ωB97M-V": 0.753}], "run_times": ["search over shapes, conformers and spins, with the learned potential OrbMol-v2, 3 runs (10 to 26 atoms): 22 to 284 s each on 4 vCPUs (AMD EPYC).", "PBE0-D3(BJ) relaxations and vibrations, in the DFT code (26 atoms): 354 s on 16 vCPUs (AMD EPYC).", "single points in four functionals, with PBE0's charges and bond orders, in the DFT code (26 atoms): 146 s on 16 vCPUs (AMD EPYC).", "PBE0-D3(BJ) relaxations and vibrations, in the DFT code (16 atoms): 295 s on 8 vCPUs (AMD EPYC).", "single points in four functionals, with PBE0's charges and bond orders, in the DFT code (16 atoms): 196 s on 8 vCPUs (AMD EPYC).", "PBE0-D3(BJ) relaxations and vibrations, in the DFT code (10 atoms): 15 s on 4 vCPUs (AMD EPYC).", "single points in four functionals, with PBE0's charges and bond orders, in the DFT code (10 atoms): 35 s on 4 vCPUs (AMD EPYC).", "PBE0 single points without and with spin–orbit coupling, in the DFT code (26 atoms): 27 s on 8 vCPUs (AMD EPYC).", "CCSD(T) in a triple-zeta basis, and MP2 in a quadruple-zeta one, in the DFT code (26 atoms): 35 s on one H200.", "PBE0 single points without and with spin–orbit coupling, in the DFT code, 2 runs (10 to 16 atoms): 13 to 193 s each on 4 vCPUs (AMD EPYC).", "CCSD(T) in a triple-zeta basis, and MP2 in a quadruple-zeta one, in the DFT code, in which at least one calculation stopped for want of memory (16 atoms): 143 s on 16 vCPUs (AMD EPYC).", "CCSD(T) in a triple-zeta basis, and MP2 in a quadruple-zeta one, in the DFT code (16 atoms): 980 s on 32 vCPUs (AMD EPYC).", "CCSD(T) in a triple-zeta basis, and MP2 in a quadruple-zeta one, in the DFT code (10 atoms): 22 s on 8 vCPUs (AMD EPYC).", "PBE0-D3(BJ) single points of the two unrelaxed fragments, in the DFT code (16 atoms): 13 s on 8 vCPUs (AMD EPYC)."]}